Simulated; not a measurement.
{"formula": "CaSnO3", "space_group": "Cmcm", "property": "dielectric response", "method": {"name": "r²SCAN perturbation theory, at 0 K", "program": "dft", "known_error": "In our tests against measurements, in r²SCAN, electronic permittivities of main-group and closed-shell compounds were typically 4% too high (65 crystals), and static ones under 20 were 4% off (85, mostly measured at room temperature)."}, "notes": ["The indices and the reflectance, at normal incidence, hold well below the gap and above the vibrations, and the polarisability is by Clausius and Mossotti's relation. A single permittivity is a mean over directions, and the single index and the reflectance follow from the mean electronic permittivity. The principal indices are listed lowest first, and the birefringence is their spread.", "Tensors have x along a and y in the plane of a and b, and a Born tensor is that of the atom at its site's listed position, with a row for each direction of the field. An element's sites are numbered in the structure's order.", "The listed frequencies are harmonic, at Γ and transverse, with each degenerate set given once. Stability away from Γ wasn't calculated.", "The values leave out spin–orbit coupling.", "The remaining notes are on the crystal's structure and ground state.", "The gap in r²SCAN is typically 20 to 30% too narrow, by our tests."], "structure": {"cell": {"a": 3.124, "b": 10.351, "c": 7.534}, "sites": [["Ca", "4c", 0, 0.2571, 0.25], ["Sn", "4a", 0, 0, 0], ["O", "4c", 0, 0.9218, 0.25], ["O", "8f", 0, 0.3699, 0.5558]], "relaxed_in": "r²SCAN", "starting_structure": "a calculated one from the Open Quantum Materials Database"}, "values": {"static_permittivity": 12.5, "electronic_permittivity": 3.92, "ionic_permittivity": 8.6, "refractive_index": 1.98, "principal_refractive_indices": [1.952, 1.953, 2.032], "birefringence": 0.08, "reflectance_below_the_gap": 0.108, "electronic_polarisability_Å3_per_formula_unit": 7.17, "static_permittivity_tensor": [[12.9, 0, 0], [0, 10.9, 0], [0, 0, 13.7]], "electronic_permittivity_tensor": [[4.13, 0, 0], [0, 3.81, 0], [0, 0, 3.81]], "born_charges_e": [{"site": "Ca", "mean": 2.5, "tensor": [[2.35, 0, 0], [0, 2.84, 0], [0, 0, 2.3]]}, {"site": "Sn", "mean": 3.97, "tensor": [[4.54, 0, 0], [0, 3.3, -0.24], [0, -0.53, 4.07]]}, {"site": "O1", "mean": -2.15, "tensor": [[-1.79, 0, 0], [0, -1.95, 0], [0, 0, -2.7]]}, {"site": "O2", "mean": -2.16, "tensor": [[-2.55, 0, 0], [0, -2.09, 0.21], [0, 0.24, -1.83]]}], "infrared_active_frequencies_cm-1": [154, 157, 182, 231, 286, 288, 318, 403, 421, 425, 450, 522, 639], "permittivity_that_each_adds": [0.0, 0.12, 0.84, 0.01, 1.91, 1.48, 2.15, 0.34, 0.2, 0.77, 0.49, 0.05, 0.22], "other_optical_frequencies_cm-1": [90, 151, 226, 227, 288, 328, 336, 382, 388, 404, 456, 508, 567, 694], "highest_polar_longitudinal_frequency_cm-1": 725}, "measured": ["Measured on CaSnO3 (perovskite, Pnma): static permittivity 14 (ceramic, 293 K, at 1 MHz).", "Measured on CaSnO3 (Pnma): static permittivity 14 (ceramic)."], "ground_state": {"method": "r²SCAN", "program": "dft", "energy_above_hull_meV_per_atom": 33, "magnetic_order": "none"}, "notes_on_the_results": {"notes": ["Of the 8.60 that the ions add to the mean permittivity, 2.15 comes from the vibration at 318 cm⁻¹ (kinetic energy 79% O and 16% Ca), 1.91 from that at 286 cm⁻¹ (75% O and 24% Sn) and 1.48 from that at 288 cm⁻¹ (71% Ca and 23% O). The lowest vibration that adds 0.1 or more is at 157 cm⁻¹ (70% Sn and 26% O), and adds 0.12. The polar vibrations' mean frequency, weighted by what each adds and taken over inverse squares, is 288 cm⁻¹.", "The lowest optical vibration's kinetic energy is 87% Sn and 13% O, and the highest one's 98% O.", "The structure's symmetry forbids piezoelectricity.", "The remaining notes are on the crystal's structure and ground state.", "The crystal lies 33 meV per atom above another structure of this formula, a measured one (COD 9015404) in space group Pnma."]}, "run_times": {"this_property": ["r²SCAN DFPT Γ-point phonons, permittivity and Born charges with their ground state (10 atoms, 96 k-points, further k-points of its own for the field's response): 16 s on 16 vCPUs (Intel Xeon)."]}}